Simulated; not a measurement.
{"formula": "RaCaSn", "space_group": "Pnma", "property": "spin–orbit splittings at the band edges", "method": {"name": "r²SCAN with spin–orbit coupling", "program": "dft", "known_error": "In our tests on 11 semiconductors with no atom heavier than tellurium, r²SCAN's split-off energies were typically 5% under the measured ones (in Carrier and Wei, arXiv:cond-mat/0403409), while its gaps are usually too narrow, and its spin splittings have had only one test against measurement (Sakano et al., arXiv:1205.3005)."}, "notes": ["The bands, and so the gap, were made self-consistent with spin–orbit coupling, with no atom moved.", "The crystal has an inversion, which with time reversal keeps every level twofold, so no band's spins are split.", "Coordinates of k are in the reciprocal axes of the conventional cell.", "The remaining notes are on the crystal's structure and ground state.", "Nearly all the compounds of Ra from which the hull is built are copies of like elements' compounds, so a missing competing phase is likelier than usual."], "values": {"r²SCAN_gap_without_the_coupling_eV": 0.54, "r²SCAN_gap_with_the_coupling_eV": 0.49, "valence_top_at": "near k = (0, 0.04, 0)", "conduction_bottom_at": "Γ", "valence_spin_splitting_meV": 0, "valence_spin_splitting_coefficient_α_eV_Å": 0, "conduction_spin_splitting_meV": 0, "conduction_spin_splitting_coefficient_α_eV_Å": 0}, "structure": {"cell": {"a": 9.12, "b": 5.396, "c": 9.761}, "sites": [["Ra", "4c", 0.0212, 0.25, 0.1795], ["Ca", "4c", 0.1417, 0.25, 0.5718], ["Sn", "4c", 0.2827, 0.25, 0.8917]], "relaxed_in": "r²SCAN", "starting_structure": "a guess, made by putting other elements into another crystal's structure, with its cell estimated from like compounds, by learned potentials and a fit to DFT's volumes"}, "ground_state": {"method": "r²SCAN", "program": "dft", "energy_above_hull_meV_per_atom": 0, "magnetic_order": "none"}, "notes_on_the_results": {"notes": ["Without the coupling, neither edge is a threefold level that lies clear of the other bands, so no split-off energy is given.", "The remaining notes are on the crystal's structure and ground state.", "At its size, the gap in r²SCAN is typically 20 to 40% too narrow, by our tests, and can be under half the real one."]}, "run_times": {"this_property": ["r²SCAN+SOC single point with band energies (12 atoms, 45 k-points, with a search for the band edges over many further k-points): 17 min on 16 vCPUs (Intel Xeon)."]}}